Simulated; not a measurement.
{"formula": "ScNiGe", "space_group": "Pnma", "property": "electric field gradients and quadrupole couplings", "method": {"name": "r²SCAN", "program": "our DFT code", "known_error": "In our tests on 74 crystals, 83 quadrupole couplings of various elements lay typically 10% from the measured ones, and within 25% four times in five, though small ones can be far off."}, "notes": ["The gradients are for atoms at rest. Vzz is the tensor's principal value of largest size. A coupling is the size of eQVzz/h, for the isotope's tabulated quadrupole moment Q (Stone, IAEA, INDC(NDS)-0833, 2021).", "The gradient at Ni is less sure than the known error says. In our repeats of gradients over 0.3 × 10²¹ V/m² that passed our other checks, our DFT code's and VASP's sizes differed by over a quarter at 17 of 48 sites of Ni and 12 of 44 of Ir, against 4% of all others."], "caution": "Some of these results are doubtful; see the notes after them.", "structure": {"cell": {"a": 6.464, "b": 4.064, "c": 7.034}, "sites": [["Sc", "4c", 0.0063, 0.25, 0.2078], ["Ni", "4c", 0.3126, 0.25, 0.9207], ["Ge", "4c", 0.2044, 0.25, 0.5927]], "relaxed_in": "r²SCAN", "starting_structure": "a calculated one from the Materials Project"}, "values": {"sites": {"Sc": {"Vzz_1e21_V_per_m2": -0.62, "asymmetry": 0.56, "Vzz_axis": "towards a neighbouring Ni", "isotope": "45Sc", "quadrupole_coupling_size_MHz": 3.29, "highest_NQR_line_MHz": 0.682}, "Ni": {"Vzz_1e21_V_per_m2": 2.4, "asymmetry": 0.77, "isotope": "61Ni", "quadrupole_coupling_size_MHz": 9.4, "highest_NQR_line_MHz": 5.14}, "Ge": {"Vzz_1e21_V_per_m2": 6.35, "asymmetry": 0.39, "isotope": "73Ge", "quadrupole_coupling_size_MHz": 30.1, "highest_NQR_line_MHz": 4.96}}}, "ground_state": {"method": "r²SCAN", "program": "our DFT code", "energy_above_hull_meV_per_atom": 0, "magnetic_order": "none"}, "notes_on_the_results": {"notes": ["At Ni and Ge, a coarser mesh of k-points may change the gradient by up to a quarter, or by 0.04 × 10²¹ V/m² where it is small.", "The remaining notes are on the crystal's structure and ground state.", "Learned potentials relaxed some other structures of this formula and put them higher, and DFT didn't calculate them, so one may still be lower."]}, "run_times": {"this_property": ["Our DFT code, r²SCAN single point with electric field gradients, 2 runs (12 atoms): 11 s (504 k-points) and 14 s (1,008 k-points) on 16 vCPUs (AMD EPYC)."]}}